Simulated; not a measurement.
{"formula": "Y3Sc2Ga3O12", "space_group": "Ia-3d", "property": "band gap", "method": {"name": "HSE06, without phonons or spin–orbit coupling, but for the values that name the coupling", "program": "dft", "known_error": "In our tests on crystals other than halides to which it gave 4 to 6 eV, HSE06 missed 14 measured band gaps by 0.4 eV on average, nearly always too narrow, and 28 edges of absorption by as much, either way."}, "structure": {"cell": {"a": 12.482}, "sites": [["Y", "24c", 0.125, 0, 0.25], ["Sc", "16a", 0, 0, 0], ["Ga", "24d", 0.375, 0, 0.25], ["O", "96h", 0.0282, 0.0586, 0.6546]], "relaxed_in": "r²SCAN", "starting_structure": "a calculated one from the Materials Project"}, "values": {"band_gap_eV": 5.51, "gap_type": "direct", "valence_top_at": "Γ", "conduction_bottom_at": "Γ", "least_direct_gap_eV": 5.51, "band_gap_with_spin_orbit_eV": 5.5}, "ground_state": {"method": "r²SCAN", "program": "dft", "energy_above_hull_meV_per_atom": 0, "band_gap_eV": 4.38, "magnetic_order": "none"}, "notes_on_the_results": {"notes": ["The gap with spin–orbit coupling is HSE06's, less the 0.01 eV that the coupling takes from the gap in r²SCAN on this structure."]}, "run_times": {"this_property": ["HSE06 single point (80 atoms, 2×2×2 k-mesh): 61 s on 32 vCPUs (AMD EPYC).", "r²SCAN+SOC single point with band energies (80 atoms, 3×3×3 k-mesh, with a search for the band edges over many further k-points): 98 s on 16 vCPUs (Intel Xeon).", "Together these used 59 vCPU-minutes.", "Of these, the runs added for a study of the band edges with spin–orbit coupling (methods run: r²SCAN+SOC) used 26 vCPU-minutes.", "A calculation may also rest on runs that weren't added for it."]}}